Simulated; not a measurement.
{"formula": "MgZn2As2", "space_group": "P-3m1", "property": "lattice thermal conductivity", "of": {"temperature_K": 600}, "method": {"name": "the phonons' Boltzmann equation with three-phonon, four-phonon and isotope scattering, and wave-like tunnelling between branches, on forces from r²SCAN", "program": "The DFT code, phono3py 4.13 and FourPhonon 1.3, with our own scripts for the force constants", "known_error": "In our tests near 300 K, some in PBEsol, crystals that were too anharmonic for this method or had imaginary modes came out at 0.3 to 4 times the measured value."}, "notes": ["The crystal is taken as perfectly ordered, and any mixing of its elements on one kind of site, as in a solid solution, would usually lower the conductivity, and greatly if their masses differ widely.", "Wavevectors q are in the reciprocal axes of the conventional cell."], "caution": "Some of these results are doubtful; see the notes after them.", "values": {"conductivity_W_per_m_K": null}, "structure": {"cell": {"a": 4.05, "c": 6.688}, "sites": [["Mg", "1a", 0, 0, 0], ["Zn", "2d", "1/3", "2/3", 0.3732], ["As", "2d", "1/3", "2/3", 0.7605]], "relaxed_in": "r²SCAN", "starting_structure": "a calculated one, made by putting other elements into a structure from the Materials Project or the Crystallography Open Database and relaxing it with the learned potential PET-OMat"}, "ground_state": {"method": "r²SCAN", "program": "dft", "energy_above_hull_meV_per_atom": 0, "magnetic_order": "none"}, "notes_on_the_results": {"notes": ["The conductivity isn't settled, since in displacements as large as thermal motion's at 600 K the cubic forces are 37.1% of the harmonic ones, and we trust force constants of the lattice at rest only up to 30%. The fitted force constants give no imaginary phonon.", "Its phonons' widths are on average 13.4% of their frequencies, where we trust this perturbation theory only up to 8%. The solution itself came to 1.29 W/(m K), as a mean over directions. That and the figures below may be far off, and count as no values. In our tests, crystals that were too anharmonic mostly came out at 0.4 to 0.9 times their measured conductivities, but CuI at 4 times. The force constants were fitted to the forces in 114 randomly displaced supercells, with Born charges found by perturbation theory with r²SCAN.", "By direction, the solution came to 1.43 W/(m K) in the plane of a and b, and 1.01 along c.", "The heat capacity is 2.15 MJ/(m³ K). In displacements as large as classical thermal motion's, the cubic forces are 37% of the harmonic ones. The strongest bonds set that figure, which says little of a loosely held atom. Over all the modes, most of which carry little heat, the phonons' widths are on average 13.4% of their frequencies. Four-phonon collisions make 20% of the scattering of those that carry the heat.", "Half of the heat is carried by phonons below 51 cm⁻¹, and nine tenths below 102, in a spectrum that reaches 274. Half is carried by free paths of over 5.3 nm, in modes that hold 1.5% of the heat capacity. Half is carried by phonons that are faster than 2.3 km/s, and half by those that live longer than 2.2 ps. These medians follow whichever modes still carry the heat, so more scattering can raise them.", "By frequency, in steps of 20 cm⁻¹ from zero, the shares of the heat are 6, 29, 26, 20, 10, 2, 1, 1 and 2%, with 4% above 180. By branch, counted from the lowest at each wavevector, the first 6 carry 22, 33, 24, 8, 4 and 1%, and the other 9 together 8%.", "These are the 8 modes with the largest shares of the heat on this mesh of 2,601 wavevectors, each with its number of equivalent wavevectors, its frequency, speed and lifetime, and their joint share: branch 3 at q = (1/17, 0, 0), ×6, 27 cm⁻¹, 4.8 km/s, 14 ps, 5.9%; branch 2 at q = (1/17, 0, 0), ×6, 16 cm⁻¹, 2.7 km/s, 28 ps, 3.7%; branch 1 at q = (1/17, 0, 1/9), ×6, 21 cm⁻¹, 2.6 km/s, 27 ps, 3.0%; branch 2 at q = (0, 1/17, 1/9), ×6, 23 cm⁻¹, 2.9 km/s, 18 ps, 2.4%; branch 2 at q = (1/17, 0, 1/9), ×6, 22 cm⁻¹, 2.7 km/s, 19 ps, 2.4%; branch 3 at q = (0, 0, 1/9), ×2, 27 cm⁻¹, 4.8 km/s, 12 ps, 2.0%; branch 2 at q = (1/17, 1/17, 0), ×6, 27 cm⁻¹, 2.7 km/s, 16 ps, 1.6%; branch 3 at q = (0, 1/17, 1/9), ×6, 36 cm⁻¹, 4.4 km/s, 4.9 ps, 1.6%. The modes nearest Γ also stand for the longer waves that the mesh misses, so their shares, and those of the lowest frequencies, depend on the mesh. The four-phonon rates are sampled at random, so the lifetime and share of a mode that is scattered mostly that way can be far off.", "It would be 19% higher without four-phonon scattering, the same with one isotope of each element, and the same by relaxation times. Tunnelling between modes gives 26% of it, or 0.34 W/(m K), which is left out of the shares of the heat above. Our own correction for the longest sound waves, which phono3py's mesh samples poorly, gives 7% of the conductivity. In grains of 100 nm, whose walls scatter every phonon, it is 1.15 W/(m K), or 89% as much. That includes 0.34 W/(m K) of tunnelling, which was calculated again with the walls' scattering added to the modes' widths. Of the heat in those grains, tunnelling aside, half is carried below 55 cm⁻¹ and nine tenths below 114, and the lowest three branches carry 76%. With tunnelling, the conductivity within such a grain is 1.28 W/(m K) along a, 1.28 along b and 0.90 along c. Tunnelling isn't calculated again for the mean values without four-phonon scattering and with one isotope of each element, but is held at 0.34 W/(m K).", "By the fitted force constants, the lowest optical mode at Γ is 73 cm⁻¹, moving the atoms mostly perpendicular to c, with 56% of its kinetic energy on As and 44% on Zn; and the lowest mode of the waves that double the cell, at L, is 42 cm⁻¹, moving the atoms mostly perpendicular to c, with 48% of its kinetic energy on Zn and 46% on As. A mode can be low because its atoms are heavy, so these shares needn't show which atom is held most loosely.", "At 600 K its phonons are strongly damped. Heat then also shifts their frequencies, which is left out, and can change the value by a third or more.", "A separate calculation of its harmonic spectrum, by frozen waves, found no imaginary mode at its own wavevectors.", "The remaining notes are on the crystal's structure and ground state.", "In r²SCAN, a gap as narrow as this crystal's is often half the real one, or less."]}, "run_times": {"this_property": ["Drawing of randomly displaced supercells: 1 s on 4 vCPUs (AMD EPYC).", "r²SCAN single point, 100 runs: from 14 s (20 atoms, 18 k-points) to 34 s (25 atoms, 18 k-points) on 4 vCPUs (AMD EPYC), summing to 40 min.", "r²SCAN single point, 18 runs (30 atoms): from 10 s (18 k-points) to 23 s (36 k-points) on 16 vCPUs (AMD EPYC), summing to 4.5 min.", "r²SCAN DFPT permittivity and Born charges with their ground state (5 atoms, 288 k-points, 972-point k-mesh for the density and further k-points of its own for the field's response): 1.9 min on 4 vCPUs (AMD EPYC).", "phono3py and FourPhonon, phonon Boltzmann transport with three-phonon scattering and randomly sampled four-phonon processes, after a fit of force constants to given forces (5 atoms, 2,601 three-phonon q-points): 3.7 min on 16 vCPUs (Intel Xeon).", "Together these used 5.0 vCPU-hours."]}}